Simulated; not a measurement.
{"formula": "Ba5Sb2P", "space_group": "C2/c", "property": "relaxed structure and formation energy", "method": {"name": "r²SCAN+rVV10", "program": "dft", "known_error": "On compounds with a large volume per atom in our tests, it missed measured formation enthalpies by 0.06 eV per atom and volumes by 1.7% on average. Its competing phases and elements may have used any of our builds. Put on one zero, their energies agreed within 0.13 meV per atom in nine of ten, but about one magnetic run in fifty ended in another state."}, "notes": ["A learned potential took the relaxation's first steps, and DFT finished it. No distortion of lower symmetry was looked for, except any that an order of spins or orbitals brings, so the crystal may be unstable against one.", "The values with spin–orbit coupling rest on a further run, with no atom moved and the spins started along c. All the others leave it out.", "The hull is built from a list of measured and predicted phases of these elements, in the same method. Most of those were relaxed by a learned potential and then loosely by DFT, which in a few left the potential's cell as it was.", "A label such as Ba1 counts that element's sites, in the structure's order.", "The formation energy is relative to bcc Ba, rhombohedral Sb and black P (measured enthalpies usually start from red P or else from white P, which lies higher)."], "caution": "Some of these results are doubtful; see the notes after them.", "structure": {"cell": {"a": 18.537, "b": 8.064, "c": 9.104, "beta": 93.71}, "sites": [["Ba", "4e", 0, 0.0761, 0.25], ["Ba", "8f", 0.0895, 0.3755, 0.925], ["Ba", "8f", 0.2212, 0.0698, 0.3093], ["Sb", "8f", 0.102, 0.2138, 0.5683], ["P", "4c", 0.25, 0.25, 0]], "relaxed_in": "r²SCAN+rVV10", "before_relaxation": {"source": "a calculated one from the Alexandria database", "space_group": "C2/c", "cell": {"a": 18.897, "b": 8.109, "c": 9.2, "beta": 94.43}, "sites": [["Ba", "4e", 0, 0.0748, 0.25], ["Ba", "8f", 0.0921, 0.3761, 0.9232], ["Ba", "8f", 0.2195, 0.0708, 0.3087], ["Sb", "8f", 0.101, 0.2142, 0.5678], ["P", "4c", 0.25, 0.25, 0]]}}, "values": {"formation_energy_eV_per_atom": -1.198, "energy_above_hull_meV_per_atom": 59, "cohesive_energy_eV_per_atom": 3.73, "band_gap_eV": 0.0, "states_at_fermi_level_per_eV_per_atom": 0.04, "unenhanced_sommerfeld_coefficient_mJ_per_K2_per_mol_of_atoms": 0.09, "density_g_per_cm3": 4.7, "volume_Å3_per_atom": 42.44, "magnetic_order": "ferromagnetic", "kind_of_order_is_decided_in_this_method": false, "net_moment_μB_per_formula_unit": 0.99, "formation_energy_with_spin_orbit_eV_per_atom": -1.2, "band_gap_with_spin_orbit_eV": 0.0, "states_at_fermi_level_with_spin_orbit_per_eV_per_atom": 0.04, "dimensions_of_bonding": 3, "is_polar": false, "nearest_neighbours_Å": {"Ba–P": 3.13, "Ba–Sb": 3.49}, "neighbours": {"Ba1": "4 Sb (2 at 3.49 and 2 at 3.53 Å) and 6 Ba (2 at 4.10, 2 at 4.24 and 2 at 4.27 Å)", "Ba2": "1 P at 3.18 Å, 3 Sb (1 at 3.52, 1 at 3.56 and 1 at 3.79 Å) and 4 Ba at 4.18 to 4.27 Å", "Ba3": "2 P at 3.13 and 3.24 Å, 3 Sb (1 at 3.53, 1 at 3.78 and 1 at 3.81 Å) and 1 Ba at 4.10 Å", "Sb": "8 Ba at 3.49 to 3.81 Å", "P": "6 Ba (2 at 3.13, 2 at 3.18 and 2 at 3.24 Å) [PBa₆ octahedron, angles 83 to 97°]"}, "lowest_mixture_of_other_formulas": [{"formula": "Ba5Sb3", "space_group": "P6_3/mcm", "share_of_atoms": 0.5, "formation_energy_eV_per_atom": -1.262, "structure_is_from": "the Materials Project"}, {"formula": "Ba5SbP2", "space_group": "I4/mcm", "share_of_atoms": 0.5, "formation_energy_eV_per_atom": -1.235, "structure_is_by_analogy": true}], "energy_above_that_mixture_meV_per_atom": 51}, "notes_on_the_results": {"notes": ["The states at the Fermi level are averaged over about 0.1 eV. Its bands overlap so little that this average may be what gives it most of them, so they and the Sommerfeld coefficient are only rough.", "The crystal lies 59 meV per atom above another structure of this formula, one built by analogy with a form of Sr₅Sb₂P, in space group Pnma. That structure has a formation energy of −1.256 eV per atom and 39.8 Å³ per atom, and is listed with 32 atoms in its primitive cell. On its own mesh of k-points, that structure's gap is 0.1 eV in r²SCAN+rVV10 (a full calculation may find another magnetic order, and a gap that differs by about 1 eV).", "The relaxed crystal is itself among the listed phases, one from Alexandria.", "The magnetic order is undecided, since a rougher run with opposed spins, which are slight within the atomic spheres, ended near or below parallel spins and wasn't followed up. DFT often gives a metal weak moments that the real one lacks, so this one's may not be real.", "Any gap is under 0.05 eV, as the valence and conduction bands touch or nearly do.", "With spin–orbit coupling any gap is at most 0.04 eV.", "Its bands, in r²SCAN+rVV10, touch or overlap only slightly, and that functional can close a real gap."]}, "run_times": {"relaxation_and_ground_state": ["The learned potential PET-MAD, first guess at the structure, which DFT may not use (16 atoms): 14 s on 4 vCPUs (AMD EPYC).", "r²SCAN+rVV10 single point (16 atoms, 18 k-points, spin-polarised): 69 s on 4 vCPUs (Intel Xeon Platinum 8259CL).", "r²SCAN+rVV10 relaxation, 3 runs (16 atoms): from 29 s (144 k-points, 2 steps) to 69 s (144 k-points, spin-polarised, 2 steps) on 16 vCPUs, summing to 2.3 min.", "r²SCAN+rVV10 relaxation (16 atoms, 60 k-points, 5 steps): 85 s on 4 vCPUs (Intel Xeon Platinum 8259CL).", "r²SCAN+rVV10 single point, 9 runs (light settings): from 13 s (16 atoms, 90 k-points) to 30 s (16 atoms, 90 k-points, spin-polarised) on 16 vCPUs, summing to 3.5 min.", "r²SCAN+rVV10 single point with band energies, 4 runs (16 atoms, 144 k-points, spin-polarised): from 39 s (bands at 15 k-points) to 76 s (bands at 110 k-points) on 16 vCPUs (AMD EPYC), summing to 3.4 min.", "r²SCAN+rVV10 single point with density of states (16 atoms, 36 k-points, 288-point k-mesh for the density of states, spin-polarised): 12 s on one H100 GPU.", "r²SCAN+rVV10+SOC single point with density of states (16 atoms, 36 k-points, 288-point k-mesh for the density of states): 9.8 min on 16 vCPUs (AMD EPYC).", "r²SCAN+rVV10+SOC single point with band energies (16 atoms, 36 k-points, bands at 15 k-points): 5.6 min on 16 vCPUs (AMD EPYC).", "Together these used 6.7 vCPU-hours and 12 s of an H100."]}}